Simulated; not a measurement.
{"formula": "Ag6MnCl12", "space_group": "R-3", "property": "relaxed structure and formation energy", "method": {"name": "r²SCAN+U+rVV10 (U = 1.7 eV on Mn)", "program": "dft", "known_error": "On oxides and halides with a U in our tests, it missed measured formation enthalpies by 0.03 eV per atom and volumes by 2% on average. Its competing phases and elements may have used any of our builds. Put on one zero, their energies agreed within 0.13 meV per atom in nine of ten, but about one magnetic run in fifty ended in another state."}, "notes": ["The hull is built from a list of measured and predicted phases of these elements, in the same method. Most of those were relaxed by a learned potential and then loosely by DFT, which in a few left the potential's cell as it was.", "The energies of the metals with a U, and of O₂, F₂ and Cl₂, each have a shift that is fitted to measured formation enthalpies.", "The states at the Fermi level are averaged over about 0.1 eV.", "A label such as Cl1 counts that element's sites, in the structure's order.", "The formation energy is relative to fcc Ag, Mn's fitted energy and Cl₂'s fitted energy.", "r²SCAN+U+rVV10 can choose the wrong magnetic order, or give one to a crystal that really has none."], "caution": "Some of these results are doubtful; see the notes after them.", "values": {"formation_energy_eV_per_atom": -0.693, "energy_above_hull_meV_per_atom": 29, "band_gap_eV": 0.0, "states_at_fermi_level_per_eV_per_atom": 0.35, "unenhanced_sommerfeld_coefficient_mJ_per_K2_per_mol_of_atoms": 0.82, "density_g_per_cm3": 4.36, "volume_Å3_per_atom": 22.62, "magnetic_order": "ferromagnetic", "kind_of_order_is_decided_in_this_method": true, "net_moment_μB_per_formula_unit": 1.09, "dimensions_of_bonding": 3, "is_polar": false, "nearest_neighbours_Å": {"Mn–Cl": 2.43, "Ag–Cl": 2.46}, "neighbours": {"Ag": "7 Cl (5 at 2.46 to 2.75 and 2 at 3.36 to 3.40 Å)", "Mn": "6 Cl at 2.43 Å [MnCl₆ octahedron]", "Cl1": "3 Ag (1 at 2.46, 1 at 2.48 and 1 at 2.75 Å)", "Cl2": "1 Mn at 2.43 Å and 3 Ag (1 at 2.60, 1 at 2.69 and 1 at 3.36 Å)"}, "shortest_distances_of_other_pairs_Å": {"Ag–Ag": 3.88}, "lowest_mixture_of_other_formulas": [{"formula": "Ag3Cl5", "space_group": "C2/m", "share_of_atoms": 0.842, "formation_energy_eV_per_atom": -0.551, "structure_is_by_analogy": true}, {"formula": "MnCl2", "space_group": "R-3m", "share_of_atoms": 0.158, "formation_energy_eV_per_atom": -1.635, "structure_is_from": "the Materials Project"}], "energy_above_that_mixture_meV_per_atom": 29}, "structure": {"cell": {"a": 11.263, "c": 11.739}, "sites": [["Ag", "18f", 0.0321, 0.2644, 0.6642], ["Mn", "3a", 0, 0, 0], ["Cl", "18f", 0.0093, 0.1971, 0.3806], ["Cl", "18f", 0.0014, 0.1777, 0.8811]], "relaxed_in": "r²SCAN+U+rVV10 (U = 1.7 eV on Mn)", "before_relaxation": {"source": "a calculated one from the Alexandria database", "space_group": "R-3", "cell": {"a": 11.076, "c": 13.959}, "sites": [["Ag", "18f", 0.0371, 0.2636, 0.6663], ["Mn", "3a", 0, 0, 0], ["Cl", "18f", 0.0181, 0.2012, 0.3828], ["Cl", "18f", 0.0711, 0.1917, 0.9048]]}}, "notes_on_the_results": {"notes": ["DFT reaches this structure both by itself and after a learned potential has taken the relaxation's first steps. No distortion of lower symmetry was looked for, except any that an order of spins or orbitals brings, so the crystal may be unstable against one.", "The crystal's relaxation moved far from the starting structure.", "Through its 7 Cl, Ag shares edges with 8 Ag and 1 Mn, and corners with 2 Ag and 1 Mn. Through its 6 Cl, Mn shares edges with 6 Ag, and corners with 6 Ag.", "The crystal's strongest bonds, judged by their lengths, formed layers before its relaxation, and now form a three-dimensional network. A bond that joins them, Ag–Cl, has shortened from 3.49 to 2.69 Å.", "Occupations of the d shells' natural orbitals, out of 1 for each spin, with U = 1.7 eV on Mn: Mn, majority 1.00 × 2, 0.99, 0.90 × 2 and minority 0.15 × 2, 0.04 × 3.", "The electrons with a U may settle in several states, and this is the lowest that a search found in this cell.", "The crystal comes out as a metal with its U, which suits insulators: a U favours moments, and an order of charges or orbitals that would open a gap can be missed."]}, "run_times": {"relaxation_and_ground_state": ["The learned potential PET-OMat, first guess at the structure, which DFT may not use (19 atoms): 8 s on 4 vCPUs (AMD EPYC).", "r²SCAN+U+rVV10 single point, 42 runs (spin-polarised): from 5 s (19 atoms, 3×3×3 k-mesh) to 4.3 min (38 atoms, 216 k-points) on 16 vCPUs, summing to 22 min.", "r²SCAN+U+rVV10 single point, 2 runs (19 atoms, 3×3×3 k-mesh, spin-polarised, light settings): 13 to 23 s each on 4 vCPUs (Intel Xeon).", "r²SCAN+U+rVV10 search for the lowest filling of the orbitals, 3 runs (19 atoms, spin-polarised, light settings): from 44 s (2×2×2 k-mesh) to 7.9 min (9 k-points) on 4 vCPUs (Intel Xeon), summing to 13 min.", "r²SCAN+U+rVV10 relaxation, 4 runs (19 atoms, spin-polarised): from 6 s (54 k-points, 2 steps) to 35 s (81 k-points, 16 steps) on 16 vCPUs (AMD EPYC), summing to 77 s.", "r²SCAN+U+rVV10 single point with band energies, 2 runs (19 atoms, 432 k-points, spin-polarised): 26 s (bands at 40 k-points) and 34 s (bands at 108 k-points) on 16 vCPUs (AMD EPYC).", "Together these used 7.4 vCPU-hours."]}}